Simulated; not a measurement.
{"formula": "Na3Sr3Sb2P", "space_group": "P-62m", "property": "electric field gradients and quadrupole couplings", "method": {"name": "r²SCAN+rVV10", "program": "dft", "known_error": "In our tests on 74 crystals, 83 quadrupole couplings of various elements lay typically 10% from the measured ones, and within 25% four times in five, though small ones can be far off."}, "notes": ["The gradients are for atoms at rest. Vzz is the tensor's principal value of largest size. A coupling is the size of eQVzz/h, for the isotope's tabulated quadrupole moment Q (Stone, IAEA, INDC(NDS)-0833, 2021).", "Spin–orbit coupling is left out, which can move the gradients at and beside Sb. In our tests it moved some heavy elements' by next to nothing, and Bi's in Bi₂Se₃ by over half.", "The remaining notes are on the crystal's structure and ground state.", "The gap in r²SCAN+rVV10 is typically 20 to 30% too narrow, by our tests."], "structure": {"cell": {"a": 8.049, "c": 4.729}, "sites": [["Na", "3f", 0.2313, 0, 0], ["Sr", "3g", 0.6032, 0, 0.5], ["Sb", "2c", "1/3", "2/3", 0], ["P", "1b", 0, 0, 0.5]], "relaxed_in": "r²SCAN+rVV10", "starting_structure": "a calculated one from the Open Quantum Materials Database"}, "values": {"sites": {"Na": {"Vzz_1e21_V_per_m2": 0.45, "asymmetry": 0.78, "isotope": "23Na", "quadrupole_coupling_size_MHz": 1.13, "highest_NQR_line_MHz": 0.617}, "Sr": {"Vzz_1e21_V_per_m2": 3.66, "asymmetry": 0.19, "isotope": "87Sr", "quadrupole_coupling_size_MHz": 27.0, "highest_NQR_line_MHz": 4.49}, "Sb": {"Vzz_1e21_V_per_m2": -3.07, "asymmetry": 0.0, "Vzz_axis": "along c", "isotope": "121Sb", "quadrupole_coupling_size_MHz": 40.3, "highest_NQR_line_MHz": 12.1}, "P": {"Vzz_1e21_V_per_m2": -0.35, "asymmetry": 0.0}}}, "ground_state": {"method": "r²SCAN+rVV10", "program": "dft", "energy_above_hull_meV_per_atom": 17, "magnetic_order": "none"}, "notes_on_the_results": {"notes": ["By Löwdin's projections, Sb's p orbital along the axis of Vzz holds 1.41 electrons, and the two across it 1.41 each on average. These counts move charge from anions to cations, so they compare only between sites with like neighbours, and to about 0.03 electron. In our tests an imbalance of under 0.2 electron followed the gradient poorly."]}, "run_times": {"this_property": ["r²SCAN+rVV10 single point with electric field gradients (9 atoms, 200 k-points): 22 s on 4 vCPUs (AMD EPYC).", "r²SCAN+rVV10 single point (9 atoms, 200 k-points): 27 s on 4 vCPUs (Intel Xeon).", "Together these used 3.3 vCPU-minutes."]}}